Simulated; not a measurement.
{"formula": "CuU2Si2O10(OH)2·6H2O", "space_group": "P-1", "property": "electric field gradients and quadrupole couplings", "method": {"name": "r²SCAN+U (U = 3 eV on Cu)", "program": "dft", "known_error": "In our tests on 74 crystals, none a known magnet or with a U, 83 quadrupole couplings lay typically 10% from the measured ones, but small ones can be far off, and in four salts with nearly degenerate d orbitals Fe's Mössbauer splittings were mostly 1.6 to 3 times too large."}, "notes": ["The gradients are for atoms at rest. Vzz is the tensor's principal value of largest size. A coupling is the size of eQVzz/h, for the isotope's tabulated quadrupole moment Q (Stone, IAEA, INDC(NDS)-0833, 2021). A site's number counts its element's sites in the structure's order.", "Spin–orbit coupling is left out, which can move the gradients at and beside U. In our tests it moved some heavy elements' by next to nothing, and Bi's in Bi₂Se₃ by over half.", "The gradients are those of the magnetic state, whose order, uneven filling of the orbitals or slight distortion can give a site a gradient or an asymmetry that the structure's symmetry forbids. Where it makes a site's atoms differ, the largest is given. An NQR line leaves out the hyperfine field of that order, which would split it.", "Our tests had no ²H. Where water or a CH₃, NH₃ or NH₄ group turns, a measured coupling is an average, and can be far smaller.", "The remaining notes are on the crystal's structure and ground state.", "In our tests on ten oxides and oxychlorides of divalent Cu, the gap in r²SCAN with a U missed measured ones by 0.4 eV on average, and was from 1.0 too narrow to 0.4 too wide.", "With spin–orbit coupling a gap in r²SCAN+U is usually too narrow, so it needn't be nearer the real one than the gap without.", "r²SCAN+U can choose the wrong magnetic order, or give one to a crystal that really has none."], "caution": "Some of these results are doubtful; see the notes after them.", "values": {"sites": {"Cu": {"Vzz_1e21_V_per_m2": -18.3, "asymmetry": 0.02, "Vzz_axis": "at 87° to its shortest bond (to O)", "isotope": "63Cu", "quadrupole_coupling_size_MHz": 97.4, "highest_NQR_line_MHz": 48.7}, "U": {"Vzz_1e21_V_per_m2": null}, "H1": {"Vzz_1e21_V_per_m2": 2.86, "asymmetry": 0.16, "isotope": "2H", "quadrupole_coupling_size_MHz": 0.197, "highest_NQR_line_MHz": 0.156}, "H2": {"Vzz_1e21_V_per_m2": 2.41, "asymmetry": 0.13, "isotope": "2H", "quadrupole_coupling_size_MHz": 0.166, "highest_NQR_line_MHz": 0.13}, "H3": {"Vzz_1e21_V_per_m2": 3.71, "asymmetry": 0.12, "isotope": "2H", "quadrupole_coupling_size_MHz": 0.257, "highest_NQR_line_MHz": 0.2}, "H4": {"Vzz_1e21_V_per_m2": 3.77, "asymmetry": 0.09, "isotope": "2H", "quadrupole_coupling_size_MHz": 0.26, "highest_NQR_line_MHz": 0.201}, "H5": {"Vzz_1e21_V_per_m2": 2.71, "asymmetry": 0.1, "isotope": "2H", "quadrupole_coupling_size_MHz": 0.187, "highest_NQR_line_MHz": 0.145}, "H6": {"Vzz_1e21_V_per_m2": 3.68, "asymmetry": 0.11, "isotope": "2H", "quadrupole_coupling_size_MHz": 0.254, "highest_NQR_line_MHz": 0.198}, "H7": {"Vzz_1e21_V_per_m2": 3.7, "asymmetry": 0.12, "isotope": "2H", "quadrupole_coupling_size_MHz": 0.256, "highest_NQR_line_MHz": 0.2}, "Si": {"Vzz_1e21_V_per_m2": -1.93, "asymmetry": 0.36}, "O1": {"Vzz_1e21_V_per_m2": 4.31, "asymmetry": 0.4, "isotope": "17O", "quadrupole_coupling_size_MHz": 2.67, "highest_NQR_line_MHz": 0.778}, "O2": {"Vzz_1e21_V_per_m2": -13.6, "asymmetry": 0.6, "isotope": "17O", "quadrupole_coupling_size_MHz": 8.43, "highest_NQR_line_MHz": 2.38}, "O3": {"Vzz_1e21_V_per_m2": 11.4, "asymmetry": 0.76, "isotope": "17O", "quadrupole_coupling_size_MHz": 7.04, "highest_NQR_line_MHz": 1.94}, "O4": {"Vzz_1e21_V_per_m2": -9.68, "asymmetry": 0.72, "isotope": "17O", "quadrupole_coupling_size_MHz": 5.99, "highest_NQR_line_MHz": 1.66}, "O5": {"Vzz_1e21_V_per_m2": -4.61, "asymmetry": 0.97, "isotope": "17O", "quadrupole_coupling_size_MHz": 2.86, "highest_NQR_line_MHz": 0.759}, "O6": {"Vzz_1e21_V_per_m2": 4.23, "asymmetry": 0.9, "isotope": "17O", "quadrupole_coupling_size_MHz": 2.62, "highest_NQR_line_MHz": 0.703}, "O7": {"Vzz_1e21_V_per_m2": 2.07, "asymmetry": 0.36, "isotope": "17O", "quadrupole_coupling_size_MHz": 1.28, "highest_NQR_line_MHz": 0.375}, "O8": {"Vzz_1e21_V_per_m2": 1.8, "asymmetry": 0.66, "isotope": "17O", "quadrupole_coupling_size_MHz": 1.12, "highest_NQR_line_MHz": 0.312}, "O9": {"Vzz_1e21_V_per_m2": -13.7, "asymmetry": 0.8, "isotope": "17O", "quadrupole_coupling_size_MHz": 8.49, "highest_NQR_line_MHz": 2.32}}}, "structure": {"cell": {"a": 6.641, "b": 7.055, "c": 9.301, "alpha": 69.74, "beta": 70.8, "gamma": 88.79}, "sites": [["Cu", "1a", 0, 0, 0], ["U", "2i", 0.3585, 0.2439, 0.5229], ["H", "2i", 0.0382, 0.7142, 0.8859], ["H", "2i", 0.121, 0.9137, 0.2441], ["H", "2i", 0.2125, 0.7095, 0.9708], ["H", "2i", 0.1742, 0.3408, 0.2471], ["H", "2i", 0.3008, 0.875, 0.0994], ["H", "2i", 0.4055, 0.2062, 0.0235], ["H", "2i", 0.4737, 0.5981, 0.1276], ["Si", "2i", 0.1406, 0.7373, 0.5512], ["O", "2i", 0.0009, 0.2127, 0.5667], ["O", "2i", 0.0667, 0.7387, 0.9767], ["O", "2i", 0.0237, 0.3274, 0.2585], ["O", "2i", 0.1999, 0.976, 0.1228], ["O", "2i", 0.3032, 0.5661, 0.5273], ["O", "2i", 0.3129, 0.922, 0.516], ["O", "2i", 0.2987, 0.1437, 0.7414], ["O", "2i", 0.413, 0.3496, 0.3029], ["O", "2i", 0.4558, 0.7133, 0.039]], "relaxed_in": "r²SCAN+U (U = 3 eV on Cu)", "starting_structure": "a calculated one from the Open Quantum Materials Database"}, "ground_state": {"method": "r²SCAN+U", "program": "dft", "energy_above_hull_meV_per_atom": 3, "magnetic_order": "ferromagnetic", "kind_of_order_is_decided_in_this_method": false}, "notes_on_the_results": {"notes": ["In 10²¹ V/m², Vzz comes out as +78.2 (asymmetry 0.16) at U. That isn't given as a value, since the f shell may be partly filled, and this calculation can't be relied on for which of its orbitals are filled.", "By Löwdin's projections, Cu's d orbitals hold 9.22 electrons, and dxy + dx²−y² − (dxz + dyz)/2 − dz² is −0.71, with z along the axis of Vzz. These counts move charge from anions to cations, so they compare only between sites with like neighbours, and to about 0.03 electron. A positive imbalance makes Vzz more positive, but uneven p orbitals, which aren't counted, often outweigh it.", "Where the asymmetry is near 1, Vzz's sign and axis say little.", "The remaining notes are on the crystal's structure and ground state.", "The magnetic order is undecided, since the lowest states are too close to rank with confidence.", "The electrons with a U may settle in several states, and this is the lowest that a search found in this cell."]}, "run_times": {"this_property": ["r²SCAN+U single point with electric field gradients (37 atoms, 120 k-points, spin-polarised): 67 s on 16 vCPUs (Intel Xeon).", "r²SCAN+U single point (37 atoms, 120 k-points, spin-polarised): 2.5 min on 16 vCPUs (Intel Xeon).", "Together these used 59 vCPU-minutes."]}}